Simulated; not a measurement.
{"formula": "Sr2PdAl3", "space_group": "R-3m", "property": "electric field gradients and quadrupole couplings", "method": {"name": "r²SCAN", "program": "our DFT code", "known_error": "In our tests on 74 crystals, 83 quadrupole couplings of various elements lay typically 10% from the measured ones, and within 25% four times in five, though small ones can be far off."}, "notes": ["The gradients are for atoms at rest. Vzz is the tensor's principal value of largest size. A coupling is the size of eQVzz/h, for the isotope's tabulated quadrupole moment Q (Stone, IAEA, INDC(NDS)-0833, 2021).", "The gradient at Pd is what is left of large parts that cancel. In our repeats of gradients over 0.3 × 10²¹ V/m² that passed our other checks, our DFT code's and VASP's sizes differed by over a quarter at 3 of 36 sites of Pd and 12 of 55 of Pt."], "caution": "Some of these results are doubtful; see the notes after them.", "values": {"sites": {"Sr": {"Vzz_1e21_V_per_m2": -0.2, "asymmetry": 0.0, "isotope": "87Sr", "quadrupole_coupling_size_MHz": 1.47, "highest_NQR_line_MHz": 0.245}, "Pd": {"Vzz_1e21_V_per_m2": -3.05, "asymmetry": 0.0, "isotope": "105Pd", "quadrupole_coupling_size_MHz": 48.7, "highest_NQR_line_MHz": 14.6}, "Al": {"Vzz_1e21_V_per_m2": 1.02, "asymmetry": 0.03, "Vzz_axis": "at 32° to its shortest bond (to Al)", "isotope": "27Al", "quadrupole_coupling_size_MHz": 3.61, "highest_NQR_line_MHz": 1.08}}}, "structure": {"cell": {"a": 5.708, "c": 14.237}, "sites": [["Sr", "6c", 0, 0, 0.3744], ["Pd", "3a", 0, 0, 0], ["Al", "9d", 0.5, 0, 0.5]], "relaxed_in": "r²SCAN", "starting_structure": "a calculated one from the Alexandria database"}, "ground_state": {"method": "r²SCAN", "program": "our DFT code", "energy_above_hull_meV_per_atom": 98, "magnetic_order": "none"}, "notes_on_the_results": {"notes": ["Among the atoms of Al, Vzz lies along 3 different directions.", "By Löwdin's projections, Al's p orbital along the axis of Vzz holds 0.65 electrons, and the two across it 0.79 each on average. These counts move charge from anions to cations, so they compare only between sites with like neighbours, and to about 0.03 electron. In our tests an imbalance of under 0.2 electron followed the gradient poorly.", "At Sr and Pd, a coarser mesh of k-points may change the gradient by up to a quarter, or by 0.04 × 10²¹ V/m² where it is small.", "The remaining notes are on the crystal's structure and ground state.", "Another structure of this formula, one from Alexandria in space group P6_3/mmc, lies 37 meV per atom below the crystal."]}, "run_times": {"this_property": ["Our DFT code, r²SCAN single point with electric field gradients (6 atoms, 15×15×15 k-mesh): 6 s on 16 vCPUs (Intel Xeon).", "Our DFT code, r²SCAN single point with electric field gradients (6 atoms, 11×11×11 k-mesh): 6 s on 4 vCPUs (AMD EPYC).", "Our DFT code, r²SCAN single point (6 atoms, 9×9×9 k-mesh): 21 s on 4 vCPUs (Intel Xeon).", "Together these used 3.4 vCPU-minutes."]}}